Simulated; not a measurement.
{"formula": "Ta3S2", "space_group": "Aem2", "property": "lattice thermal conductivity", "of": {"temperature_K": 300}, "method": {"name": "the phonons' Boltzmann equation with three-phonon, four-phonon and isotope scattering but none by electrons, and wave-like tunnelling between branches, on forces from r²SCAN", "program": "The DFT code, phono3py 4.13 and FourPhonon 1.3, with our own scripts for the force constants", "known_error": "In our test of r²SCAN near 300 K on 44 crystals that are bonded in three dimensions, it lay typically 13% above single crystals' measured values and 50% above polycrystals', and one in ten was off by a factor of 2. None of those was a metal or a magnet, or held hydrogen."}, "notes": ["The conductivity is a mean over directions, for the perfect lattice as it is at 0 K, whether or not that survives to this temperature.", "The force constants were fitted to the forces in 70 randomly displaced supercells, without the long-range forces of Born charges, which need a gap.", "In r²SCAN the crystal has no gap, or one of under 0.1 eV. Heat that electrons carry, which is most of a good metal's, is left out, and so is their scattering of phonons. In our test, InAs, InSb and black phosphorus, whose calculated gaps are under 0.1 eV, came within 13% of their measured conductivities. Cu, TiC and θ-TaN came within 15% of the lattice's part in published calculations that have that scattering, but W was 4 times as high. Al was about 2 to 3.5 times as high as published even without it. TiN, HfN, TaC and NbC, which were checked for their high values, were 4 to 9 times as high as published lattice parts.", "The strongest bonds set the cubic forces' share, which says little of a loosely held atom.", "The carriers' medians are weighted by the heat that each mode carries, and that of the free path needn't be the product of the other two. These medians follow whichever modes still carry the heat, so more scattering can raise them.", "The carriers' speed along a direction is only its part that way, and the figures that name no direction are of the mean.", "Branches are counted from the lowest at each wavevector.", "The phonons' mesh has 378 wavevectors, and a listed mode's share of the heat is that of all its equivalent wavevectors together. The modes nearest Γ also stand for the longer waves that the mesh misses, so their shares, and those of the lowest frequencies, depend on the mesh.", "Tunnelling between branches is in the conductivity, and is left out of the shares of the heat and of the medians. Tunnelling isn't calculated again for any figure in grains, with one isotope or without four-phonon scattering.", "The grains' walls are taken to scatter every phonon.", "The heat capacity and the diffusivity too are the vibrations' alone.", "The supercells' electrons are smeared by 0.2 eV, which weakens any anomaly that comes from the Fermi surface.", "Wavevectors q are in the reciprocal axes of the conventional cell.", "The values leave out spin–orbit coupling."], "caution": "The crystal's structure or ground state is in some doubt; see the notes after the results.", "structure": {"cell": {"a": 7.497, "b": 17.327, "c": 5.645}, "sites": [["Ta", "4c", 0.0055, 0.25, 0], ["Ta", "4c", 0.3423, 0.25, 0.2669], ["Ta", "8d", 0.1045, 0.1082, 0.2517], ["Ta", "8d", 0.2802, 0.1669, 0.7445], ["S", "8d", 0.1717, 0.0412, 0.8773], ["S", "8d", 0.4155, 0.1172, 0.3749]], "relaxed_in": "r²SCAN", "starting_structure": "a measured one from the Crystallography Open Database"}, "values": {"conductivity_W_per_m_K": 13, "conductivity_by_axis_W_per_m_K": {"a": 13, "b": 7.6, "c": 19}, "isotopically_pure_conductivity_W_per_m_K": 13, "conductivity_in_100_nm_grains_W_per_m_K": 6.6, "lattice_thermal_diffusivity_mm2_per_s": 6.5, "isochoric_heat_capacity_MJ_per_m3_K": 2.04, "heat_carriers": {"median_free_path_nm": 77, "median_speed_km_per_s": 2.3, "median_lifetime_ps": 41, "percent_of_heat_capacity_that_carries_half_the_heat": 1.4}, "heat_carriers_along_the_best_direction": {"median_speed_km_per_s": 1.7, "median_lifetime_ps": 34, "percent_of_heat_capacity_that_carries_half_the_heat": 2.0}, "heat_carriers_along_the_worst_direction": {"median_speed_km_per_s": 1.7, "median_lifetime_ps": 59, "percent_of_heat_capacity_that_carries_half_the_heat": 0.33}, "frequency_below_which_heat_is_carried_cm-1": {"50%": 56, "90%": 131}, "percent_of_heat_by_frequency_cm-1": {"0 to 20": 9, "20 to 40": 27, "40 to 60": 17, "60 to 80": 15, "80 to 100": 13, "100 to 120": 7, "120 to 140": 4, "140 to 160": 2, "160 to 180": 2, "180 to 200": 2, "over 200": 4}, "percent_of_heat_by_branch": {"1": 23, "2": 22, "3": 23, "4": 5, "5": 4, "6": 3, "7 to 60": 19}, "modes_that_carry_the_most_heat": [{"branch": 3, "at": "q = (1/7, 1/3, 1/9)", "equivalent_wavevectors": 8, "frequency_cm-1": 48, "speed_km_per_s": 4.0, "lifetime_ps": 59, "percent_of_heat": 2.4}, {"branch": 3, "at": "q = (1/7, 0, 0)", "equivalent_wavevectors": 2, "frequency_cm-1": 33, "speed_km_per_s": 5.0, "lifetime_ps": 110, "percent_of_heat": 2.3}, {"branch": 3, "at": "q = (0, 0, 1/9)", "equivalent_wavevectors": 2, "frequency_cm-1": 31, "speed_km_per_s": 4.6, "lifetime_ps": 130, "percent_of_heat": 2.3}, {"branch": 3, "at": "q = (1/7, 1/3, 0)", "equivalent_wavevectors": 4, "frequency_cm-1": 39, "speed_km_per_s": 4.1, "lifetime_ps": 90, "percent_of_heat": 2.2}, {"branch": 3, "at": "q = (1/7, 0, 1/9)", "equivalent_wavevectors": 4, "frequency_cm-1": 42, "speed_km_per_s": 4.4, "lifetime_ps": 77, "percent_of_heat": 2.1}, {"branch": 2, "at": "q = (1/7, 0, 0)", "equivalent_wavevectors": 2, "frequency_cm-1": 16, "speed_km_per_s": 2.5, "lifetime_ps": 330, "percent_of_heat": 1.7}, {"branch": 1, "at": "q = (0, 1/3, 1/9)", "equivalent_wavevectors": 4, "frequency_cm-1": 23, "speed_km_per_s": 2.5, "lifetime_ps": 170, "percent_of_heat": 1.6}, {"branch": 1, "at": "q = (0, 1/3, 0)", "equivalent_wavevectors": 2, "frequency_cm-1": 16, "speed_km_per_s": 2.4, "lifetime_ps": 330, "percent_of_heat": 1.6}], "heat_capacity_weighted_anharmonic_linewidth_percent_of_frequency": 0.32, "cubic_forces_at_classical_thermal_displacements_percent_of_harmonic": 12, "four_phonon_percent_of_heat_carrying_phonons_scattering": 2, "tunnelling_percent_of_conductivity": 1}, "ground_state": {"method": "r²SCAN", "program": "dft", "energy_above_hull_meV_per_atom": 0, "magnetic_order": "none"}, "notes_on_the_results": {"notes": ["The conductivity would be 3% higher without four-phonon scattering, and unchanged in the relaxation-time approximation.", "Our own correction for the longest sound waves, which phono3py's mesh samples poorly, gives 12% of the conductivity.", "A separate calculation of its harmonic spectrum, by frozen waves, found no imaginary mode at its own wavevectors.", "The remaining notes are on the crystal's structure and ground state.", "The ground state's bands, in r²SCAN, touch or overlap only slightly, and that functional can close a real gap."]}, "run_times": {"this_property": ["Drawing of randomly displaced supercells: 2 s on 4 vCPUs (AMD EPYC).", "r²SCAN single point, 74 runs: from 24 s (60 atoms, 18 k-points) to 3.0 min (100 atoms, 40 k-points) on 16 vCPUs (AMD EPYC), summing to 85 min.", "phono3py and FourPhonon, phonon Boltzmann transport with three-phonon scattering and randomly sampled four-phonon processes, after a fit of force constants to given forces (20 atoms, 378 three-phonon q-points): 6.6 min on 16 vCPUs (AMD EPYC).", "Together these used 24 vCPU-hours."]}}